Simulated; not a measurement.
{"formula": "Mg5Pd4Ag", "space_group": "P4/mmm", "property": "relaxed structure and formation energy", "method": {"name": "r²SCAN", "program": "dft", "known_error": "On alloys and other crystals with few anions or none in our tests, it missed measured formation enthalpies by 0.05 eV per atom and volumes by 1.5% on average. Its competing phases and elements may have used any of our builds. Put on one zero, their energies agreed within 0.13 meV per atom in nine of ten, but about one magnetic run in fifty ended in another state."}, "notes": ["A learned potential took the relaxation's first steps, and DFT finished it. No distortion of lower symmetry was looked for, except any that an order of spins or orbitals brings, so the crystal may be unstable against one.", "The hull is built from a list of measured and predicted phases of these elements, in the same method. Most of those were relaxed by a learned potential and then loosely by DFT, which in a few left the potential's cell as it was.", "In our tests the cohesive energies of 22 transition metals missed by 0.4 eV per atom on average, and a compound carries its elements' errors in proportion.", "The states at the Fermi level are averaged over about 0.1 eV.", "A label such as Mg1 counts that element's sites, in the structure's order.", "The formation energy is relative to hcp Mg, fcc Pd (ferromagnetic in r²SCAN, unlike the real metal; the moments lower that metal by about 10 meV per Pd atom) and fcc Ag.", "Our list of phases has no other structure of this formula, so none was compared."], "structure": {"cell": {"a": 3.141, "c": 16.386}, "sites": [["Mg", "1a", 0, 0, 0], ["Mg", "2g", 0, 0, 0.1945], ["Mg", "2g", 0, 0, 0.3888], ["Pd", "2h", 0.5, 0.5, 0.0968], ["Pd", "2h", 0.5, 0.5, 0.2917], ["Ag", "1d", 0.5, 0.5, 0.5]], "relaxed_in": "r²SCAN", "before_relaxation": {"source": "a calculated one from the Alexandria database", "space_group": "P4/mmm", "cell": {"a": 3.201, "c": 16.24}, "sites": [["Mg", "1a", 0, 0, 0], ["Mg", "2g", 0, 0, 0.1936], ["Mg", "2g", 0, 0, 0.3874], ["Pd", "2h", 0.5, 0.5, 0.0962], ["Pd", "2h", 0.5, 0.5, 0.2908], ["Ag", "1d", 0.5, 0.5, 0.5]]}}, "values": {"formation_energy_eV_per_atom": -0.617, "energy_above_hull_meV_per_atom": 0, "cohesive_energy_eV_per_atom": 3.4, "band_gap_eV": 0.0, "states_at_fermi_level_per_eV_per_atom": 0.34, "unenhanced_sommerfeld_coefficient_mJ_per_K2_per_mol_of_atoms": 0.81, "density_g_per_cm3": 6.73, "volume_Å3_per_atom": 16.17, "magnetic_order": "none", "dimensions_of_bonding": 3, "is_polar": false, "nearest_neighbours_Å": {"Mg–Pd": 2.73, "Mg–Ag": 2.87}, "neighbours": {"Mg1": "8 Pd at 2.73 Å and 6 Mg (4 at 3.14 and 2 at 3.19 Å)", "Mg2": "8 Pd (4 at 2.73 and 4 at 2.74 Å) and 6 Mg (4 at 3.14, 1 at 3.18 and 1 at 3.19 Å)", "Mg3": "4 Pd at 2.73 Å, 4 Ag at 2.87 Å and 5 Mg (4 at 3.14 and 1 at 3.18 Å)", "Pd1": "8 Mg (4 at 2.73 and 4 at 2.74 Å) and 6 Pd (4 at 3.14, 1 at 3.17 and 1 at 3.19 Å)", "Pd2": "8 Mg at 2.73 Å and 5 Pd (4 at 3.14 and 1 at 3.19 Å)", "Ag": "8 Mg at 2.87 Å and 4 Ag at 3.14 Å"}, "shortest_distances_of_other_pairs_Å": {"Pd–Ag": 3.41}, "lowest_mixture_of_other_formulas": [{"formula": "MgPd", "space_group": "Pm-3m", "share_of_atoms": 0.7, "formation_energy_eV_per_atom": -0.717, "structure_is_from": "the Materials Project"}, {"formula": "Mg3PdAg2", "space_group": "P4/mmm", "share_of_atoms": 0.3, "formation_energy_eV_per_atom": -0.381, "structure_is_from": "Alexandria"}], "energy_above_that_mixture_meV_per_atom": -1}, "notes_on_the_results": {"notes": ["The relaxed crystal is itself among the listed phases, one from Alexandria.", "No lower state came from starting with parallel spins."]}, "run_times": {"relaxation_and_ground_state": ["The learned potential PET-MAD, first guess at the structure, which DFT may not use (10 atoms): 10 s on 4 vCPUs (AMD EPYC).", "r²SCAN single point, 5 runs (10 atoms): from 10 s (50 k-points, spin-polarised) to 17 s (256 k-points, spin-polarised, light settings) on 4 vCPUs (AMD EPYC), summing to 67 s.", "r²SCAN relaxation (10 atoms, 288 k-points, 5 steps): 6 s on 16 vCPUs (AMD EPYC).", "r²SCAN single point with band energies (10 atoms, 324 k-points, bands at 162 k-points): 11 s on 16 vCPUs (AMD EPYC).", "Together these used 9.7 vCPU-minutes."]}}